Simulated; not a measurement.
{"fragment": "CH2CHI", "formula": "C2H3I", "face": "Rh(111)", "about": "Part of a network of reactions for the thermal atomic layer deposition of Rh on itself. The slab was cut from the crystal at rev-vdW-DF2's lattice (a = 3.811 Å), and is 6.6 Å thick, with its lowest 50% of atoms held. In rev-vdW-DF2's tests of this slab with Cl, CO and an adatom, a finer k-mesh than the energies' moved an energy of adsorption by up to 0.01 eV (0.6%), a wider cell (where the site was the same) by 0.04 eV (2.1%), and more held layers by 0.06 eV (3.0%), where the percentages are of those energies' mean size. The clean slab has no moment in rev-vdW-DF2, but r²SCAN+rVV10 has a magnetic state that is 3 meV an atom lower, which isn't used.", "method": "Plane-wave PAW DFT. rev-vdW-DF2 made the structures and vibrations, from starts that learned potentials proposed, and r²SCAN+rVV10, optB88-vdW and RPBE are single points on those structures. optB88-vdW is close kin to rev-vdW-DF2, so their agreement shows little, and RPBE has no dispersion, so it binds large fragments too weakly. A star marks what is adsorbed. Each fragment is alone in its cell on a clean face, where a film that grows is crowded and rough. Energies are electronic, with no zero-point energy unless they say so. The slab is Rh64, with its lowest 32 atoms held, in a cell of 1.01 nm² by 22.5 Å, with a dipole correction. Its k-mesh is 2×2 shifted for structures and 3×3 shifted for energies, which are extrapolated from a Gaussian smearing of 0.2 eV. Each energy had a search for lower electronic states. rev-vdW-DF2's also tested for a magnet, and the other methods have spin only where it found one. Free molecules and solids were relaxed in rev-vdW-DF2 too, in cells and meshes of their own, and each method has one cutoff for them and the slab. Atoms count as bonded within 1.22 times the sum of their covalent radii plus 0.1 Å, and hollows of different stacking aren't told apart. Wavenumbers are with the slab held still, so by the reduced mass the stretch of a bond to one of its atoms is too low, by up to about half where that atom is much the lighter.", "search": "The learned potential PET-MAD relaxed 112 starts, which were made by docking it at random sites. It then tried 64 changes to the lowest. Another learned potential relaxed 144 more starts. DFT relaxed 4 of the proposed structures.", "known_errors": ["Against 9 binding energies of H, O and small molecules on Ru, Rh and Ir, derived from measurements, the mean absolute error was 0.33 eV (29% of the mean size) in rev-vdW-DF2, 0.49 (43%) in r²SCAN+rVV10, 0.33 (29%) in optB88-vdW and 0.29 (25%) in RPBE. In rev-vdW-DF2, all of them were too strong. RPBE's error is mostly that of NH₃ and two alkanes, which it binds too weakly or not at all. In rev-vdW-DF2, 7 differences between them of over 0.2 eV (0.61 on average) were 25% off, and 100% had the right sign. So rev-vdW-DF2 missed our pass mark (0.2 eV and 25%, with differences under 50% off and 85% right in sign). Trends between faces are barely tested. No measured case had a halogen, a precursor or a large ligand, or was on Mo or a compound.", "A random 75 early fragments were searched again, about three times as hard and from another seed. In rev-vdW-DF2 that found a state over 0.1 eV lower (3% of a mean formation energy) in 6 of them, by at most 0.8 eV. The larger ones among them had had about 50 to 65 starts on PET-MAD, where later ones have 112."], "first_starts_that_became_something_else_on_PET-MAD": {"CH2CH* + I*": 104}, "adsorption_energy_eV": {"reaction": "CH2CHI(g) → CH2CHI*", "rev-vdW-DF2": -2.12, "r²SCAN+rVV10": -2.49, "optB88-vdW": -2.0, "RPBE": -0.79, "range": "1.70 eV, 92% of their mean size (0.49 eV without RPBE)", "signs": "agree"}, "formation_energy_eV": {"reaction": "2 CH4(g) + HI(g) → CH2CHI* + 3 H2(g)", "rev-vdW-DF2": 0.75, "r²SCAN+rVV10": 0.71, "optB88-vdW": 0.82, "RPBE": 2.25, "range": "1.54 eV, 136% of their mean size (0.11 eV without RPBE)", "signs": "agree"}, "desorption": {"about": "Whole, by detailed balance with an ideal gas, assuming that every collision sticks with no barrier, on 15 sites a nm². It may react sooner. The adsorbate's atoms vibrate harmonically on a rigid slab, with imaginary modes and those under 50 cm⁻¹ raised to that, which understates the entropy of what is loosely bound.", "°C": [200, 300, 400], "rev-vdW-DF2_zero_point_change_on_adsorbing_eV": -0.01, "free_energy_of_adsorption_at_10_Pa_eV": {"rev-vdW-DF2": [-0.82, -0.56, -0.3], "r²SCAN+rVV10": [-1.19, -0.93, -0.66], "optB88-vdW": [-0.7, -0.43, -0.17], "RPBE": [0.51, 0.77, 1.04]}, "log10_rate_constant_per_s": {"rev-vdW-DF2": [-5.0, -1.1, 1.5], "r²SCAN+rVV10": [-8.9, -4.4, -1.2], "optB88-vdW": [-3.6, 0.0, 2.5], "RPBE": [9.2, 10.6, 11.5], "range": [18.1, 15.0, 12.7], "range_without_RPBE": [5.3, 4.4, 3.7]}}, "in_rev-vdW-DF2": {"bonded": "C to 1 Rh (×2); I to 3 Rh", "bonds_to_the_slab_Å": {"C1–Rh(s)": [2.21], "C4–Rh(s)": [2.0], "I6–Rh(s)": [2.65, 2.66, 3.14]}, "own_bonds_Å": {"C1–H2": 1.1, "C1–H3": 1.1, "C1–C4": 1.42, "C4–H5": 1.09, "C4–I6": 2.3}, "bader_charge_e": 0.04, "bader_charges_e": {"C1": -0.12, "H2": 0.05, "H3": 0.06, "C4": -0.24, "H5": 0.09, "I6": 0.2}, "work_function_eV": {"clean": 5.43, "with_it": 4.51}, "d_band_centre_of_the_bonded_atoms_when_clean_eV": -1.77, "largest_move_of_a_slab_atom_Å": 0.21, "wavenumbers_cm-1": "54 64 76 116 201 322 327 488 661 780 889 906 1088 1172 1367 2919 3003 3062", "structure_Å": "C1 0.00 0.00 2.12; H2 0.91 0.60 2.26; H3 -0.91 0.50 2.47; C4 0.06 -1.41 2.19; H5 -0.63 -2.08 2.71; I6 2.14 -2.38 2.29; Rh(s) -0.09 -1.11 0.21; Rh(s) 1.30 -3.49 0.03; Rh(s) 4.02 -3.47 0.03; Rh(s) 2.68 -1.11 0.03"}, "doubts": ["Some of these results are doubtful; see the notes after them."], "notes_on_the_results": {"doubts": ["In DFT 2 of its 4 starts didn't stay whole, and the lowest of those became CH2CH* + I*, so this minimum may be a high and short-lived one, whose energy is no guide to how strongly the face binds it."]}, "run_times": ["a search for a fragment's poses with the learned potential PET-MAD (70 atoms): 538 s on 16 vCPUs (AMD EPYC).", "relaxations with a learned potential, and not DFT (70 atoms): 16 s on one shared H100.", "rev-vdW-DF2 relaxation of a slab, 5 runs (64 to 70 atoms): 27 to 233 s each on 16 vCPUs (AMD EPYC).", "rev-vdW-DF2 single point on a slab, with a search for lower electronic states, 3 runs (64 to 70 atoms): 21 to 301 s each on 16 vCPUs (AMD EPYC).", "r²SCAN+rVV10 single point on a slab, with a search for lower electronic states, 2 runs (64 to 70 atoms): 103 to 222 s each on 16 vCPUs (AMD EPYC).", "optB88-vdW single point on a slab, with a search for lower electronic states, 2 runs (64 to 70 atoms): 43 to 64 s each on 16 vCPUs (AMD EPYC).", "RPBE single point on a slab, with a search for lower electronic states, 2 runs (64 to 70 atoms): 26 to 64 s each on 16 vCPUs (AMD EPYC).", "rev-vdW-DF2 force constants of an adsorbate by finite differences in the DFT code (70 atoms): 540 s on 16 vCPUs (AMD EPYC)."]}